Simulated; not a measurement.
{"formula": "FrBe2F5", "space_group": "C2", "property": "spin–orbit splittings at the band edges", "method": {"name": "r²SCAN with spin–orbit coupling", "program": "dft", "known_error": "In our tests on 11 semiconductors with no atom heavier than tellurium, r²SCAN's split-off energies were typically 5% under the measured ones (in Carrier and Wei, arXiv:cond-mat/0403409), while its gaps are usually too narrow, and its spin splittings have had only one test against measurement (Sakano et al., arXiv:1205.3005)."}, "notes": ["The bands, and so the gap, were made self-consistent with spin–orbit coupling, with no atom moved.", "Coordinates of k are in the reciprocal axes of the conventional cell.", "The remaining notes are on the crystal's structure and ground state.", "Nearly all the compounds of Fr from which the hull is built are copies of like elements' compounds, so a missing competing phase is likelier than usual.", "The gap of a halide in r²SCAN is typically 25 to 35% too narrow, by our tests.", "With spin–orbit coupling a gap in r²SCAN is usually too narrow, so it needn't be nearer the real one than the gap without."], "values": {"r²SCAN_gap_without_the_coupling_eV": 7.6, "r²SCAN_gap_with_the_coupling_eV": 7.35, "valence_top_at": "near k = (0.4, 0.44, −0.32)", "conduction_bottom_at": "Γ", "valence_spin_splitting_meV": 28, "valence_spin_splitting_coefficient_α_eV_Å": 0.13, "conduction_spin_splitting_meV": 0, "conduction_spin_splitting_coefficient_α_eV_Å": "under 0.05"}, "structure": {"cell": {"a": 8.484, "b": 4.617, "c": 6.676, "beta": 93.84}, "sites": [["Fr", "2a", 0, 0, 0], ["Be", "4c", 0.1664, 0.5946, 0.5785], ["F", "2b", 0, 0.7171, 0.5], ["F", "4c", 0.1647, 0.4836, 0.7883], ["F", "4c", 0.2142, 0.3561, 0.4269]], "relaxed_in": "r²SCAN", "starting_structure": "a guess, made by putting other elements into another crystal's structure, with its cell estimated from like compounds, by learned potentials and a fit to DFT's volumes"}, "ground_state": {"method": "r²SCAN", "program": "dft", "energy_above_hull_meV_per_atom": 10, "magnetic_order": "none"}, "notes_on_the_results": {"notes": ["Without the coupling, neither edge is a threefold level that lies clear of the other bands, so no split-off energy is given.", "Spins at the valence edge: the band's two branches lie 28 meV apart. The edge lies 0.198 Å⁻¹ from the zone-boundary point k = (0.5, 0.5, −0.5), where time reversal makes them meet, and 14 meV higher than the band there. Near that point they part by 2αk, with a linear coefficient α of 0.13 eV Å roughly along [3 2 −1] and next to nothing across it. The edge's offset is partly in a direction with less splitting, and parts the levels only as 0.119 Å⁻¹ would at the largest α. The spins keep mostly to one axis, roughly along [1 3 1]. Their component along it makes up 98% of their squared length, with each direction of k weighted by its splitting squared. The points that are equivalent to it, or nearly, have other axes, and over them all the share is 63%. Rashba's pattern makes up 42% of the spins' squared length, with the same weights.", "Spins at the conduction edge: the band's two branches lie within 1 meV of each other. Near Γ they have no splitting that is linear in k, or one with a coefficient under 0.05 eV Å. The fit gives about 0.025, which is too small to be resolved here.", "The remaining notes are on the crystal's structure and ground state.", "The crystal lies 10 meV per atom above another structure of this formula, one built by analogy with a form of CsBe₂F₅, in space group P4_132."]}, "run_times": {"this_property": ["r²SCAN+SOC single point with band energies (8 atoms, 75 k-points, with a search for the band edges over many further k-points): 59 s on 16 vCPUs (AMD EPYC)."]}}